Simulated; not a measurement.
{"formula": "Ti5Zn2Ga5", "space_group": "C2/m", "property": "orbital make-up of the electronic states", "method": {"name": "r²SCAN, with Löwdin's projections of the states", "program": "our DFT code", "known_error": "In our tests on 61 crystals, our DFT code and VASP agreed within 0.05 eV on a centre and 1 point on a share nine times in ten, but another choice of orbitals often changes a share by 10 to 60% of itself, and typically moves a centre by 0.1 eV, or by 0.3 for an early metal's d and 0.7 for a metal's p."}, "notes": ["Our DFT code projects the states on free atoms' orbitals, made orthogonal by Löwdin's method, and our own script averages over energy, so counts and shares are approximate.", "A shell's centre is the mean energy of the middle 80% of its filled states, over all its element's atoms, and its marks are the means around their 10% and 90% points. Its count includes its share of the bonds, so a formally empty shell has one too.", "In our tests against measurement (in arXiv:1505.05245 and arXiv:2007.11150), r²SCAN put the d states of Zn and Cd 1.6 to 3.2 eV too high.", "Energies are from the Fermi level, and states are counted down to −17 eV. A shell may have gaps between its marks, so its centre is a mean and needn't be a level. Weight in a distant band can pull a mark far out, and the centre too.", "Densities of states are of both spins, and are converged to about 5%, except beside narrow peaks and in dips. Those at the Fermi level are averaged over about 0.1 eV, so beside a steep edge they take in its tail.", "The rest of the states lies in shells that aren't named, such as most elements' outer s, or in no orbital, as between the atoms. Most metals' empty p shells aren't projected on, so their neighbours' counts and shares take in part of that weight."], "values": {"filled_shells": {"Ti 3d": {"electrons_per_atom": 3.0, "centre_eV": -1.47, "lower_mark_eV": -4.7, "upper_mark_eV": -0.3}, "Zn 3d": {"electrons_per_atom": 9.9, "centre_eV": -7.79, "lower_mark_eV": -8.2, "upper_mark_eV": -7.4}, "Ga 4s": {"electrons_per_atom": 1.2, "centre_eV": -6.96, "lower_mark_eV": -9.6, "upper_mark_eV": -3.0}, "Ga 4p": {"electrons_per_atom": 2.7, "centre_eV": -3.15, "lower_mark_eV": -7.5, "upper_mark_eV": -1.0}}, "states_at_the_fermi_level_per_eV_per_atom": 0.46, "mean_states_per_eV_per_atom_in_ranges_from_the_fermi_level": {"−1.5 to 0 eV": 0.69, "−0.3 to 0 eV": 0.56, "0 to 0.3 eV": 0.5, "0 to 1.5 eV": 0.77}, "shares_at_the_fermi_level_percent": {"Ti 3d": 83, "Ga 4p": 9, "Ga 4s": 1, "Zn 3d": 1, "the rest": 6}, "states_at_the_fermi_level_per_eV_per_atom_of_its_element": {"Ti 3d": 0.91, "Zn 3d": 0.014, "Ga 4s": 0.009, "Ga 4p": 0.1}}, "structure": {"cell": {"a": 13.64, "b": 4.084, "c": 8.506, "beta": 128.04}, "sites": [["Ti", "2a", 0, 0, 0], ["Ti", "4i", 0.0966, 0, 0.7795], ["Ti", "4i", 0.1767, 0, 0.5265], ["Zn", "4i", 0.3484, 0, 0.9602], ["Ga", "2d", 0, 0.5, 0.5], ["Ga", "4i", 0.2619, 0, 0.21], ["Ga", "4i", 0.432, 0, 0.7321]], "relaxed_in": "r²SCAN", "starting_structure": "a calculated one from the Alexandria database"}, "ground_state": {"method": "r²SCAN", "program": "our DFT code", "energy_above_hull_meV_per_atom": 67, "magnetic_order": "none"}, "notes_on_the_results": {"notes": ["Within 1.5 eV of the Fermi level the density of states, per eV and atom and averaged over about 0.1 eV, is highest (1.11) at the upper end of that range. Within 1.5 eV of the Fermi level it is lowest (0.45) at +0.05 eV."]}, "run_times": {"this_property": ["Our DFT code, r²SCAN single point with density of states (12 atoms, 10×10×10 k-mesh, 18×18×18 k-mesh for the density of states): 2.1 min on 16 vCPUs (AMD EPYC)."]}}